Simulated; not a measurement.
{"formula": "C12H16N6Zn", "space_group": "Fddd", "property": "electric field gradients and quadrupole couplings", "method": {"name": "r²SCAN+rVV10", "program": "dft", "known_error": "In our tests on 74 crystals, 83 quadrupole couplings of various elements lay typically 10% from the measured ones, and within 25% four times in five, though small ones can be far off."}, "notes": ["The gradients are for atoms at rest. Vzz is the tensor's principal value of largest size. A coupling is the size of eQVzz/h, for the isotope's tabulated quadrupole moment Q (Stone, IAEA, INDC(NDS)-0833, 2021). A site's number counts its element's sites in the structure's order.", "Our tests had no ²H, and no ¹⁴N in a molecule. Where water or a CH₃, NH₃ or NH₄ group turns, a measured coupling is an average, and can be far smaller.", "The remaining notes are on the crystal's structure and ground state.", "In a crystal of molecules, the gap in r²SCAN+rVV10 was typically 35 to 45% narrower than by G₀W₀ in our tests."], "caution": "Some of these results are doubtful; see the notes after them.", "structure": {"origin_choice": 2, "cell": {"a": 7.293, "b": 16.014, "c": 21.84}, "sites": [["Zn", "8a", 0.125, 0.125, 0.125], ["C", "16g", 0.125, 0.125, 0.2757], ["C", "16g", 0.125, 0.125, 0.3399], ["C", "32h", 0.0367, 0.0123, 0.7133], ["C", "32h", 0.0374, 0.0557, 0.2464], ["N", "16g", 0.125, 0.125, 0.3933], ["N", "32h", 0.0203, 0.0495, 0.187], ["H", "32h", 0.0383, 0.2443, 0.4246], ["H", "32h", 0.0744, 0.2923, 0.9379], ["H", "32h", 0.1064, 0.0593, 0.7407], ["H", "32h", 0.1325, 0.2635, 0.5701]], "relaxed_in": "r²SCAN+rVV10", "starting_structure": "a measured one from the Crystallography Open Database"}, "values": {"sites": {"Zn": {"Vzz_1e21_V_per_m2": 10.1, "asymmetry": 0.4, "isotope": "67Zn", "quadrupole_coupling_size_MHz": 29.7, "highest_NQR_line_MHz": 8.64}, "C1": {"Vzz_1e21_V_per_m2": 1.85, "asymmetry": 1.0}, "C2": {"Vzz_1e21_V_per_m2": -4.1, "asymmetry": 0.13}, "C3": {"Vzz_1e21_V_per_m2": 0.9, "asymmetry": 0.49}, "C4": {"Vzz_1e21_V_per_m2": 3.97, "asymmetry": 0.14}, "N1": {"Vzz_1e21_V_per_m2": -6.32, "asymmetry": 0.7, "Vzz_axis": "along c (towards a neighbouring C)", "isotope": "14N", "quadrupole_coupling_size_MHz": 3.13, "highest_NQR_line_MHz": 2.89}, "N2": {"Vzz_1e21_V_per_m2": -3.63, "asymmetry": 0.94, "Vzz_axis": "at 52° to the line to its nearest atom, an H", "isotope": "14N", "quadrupole_coupling_size_MHz": 1.79, "highest_NQR_line_MHz": 1.77}, "H1": {"Vzz_1e21_V_per_m2": 3.35, "asymmetry": 0.1, "isotope": "2H", "quadrupole_coupling_size_MHz": 0.231, "highest_NQR_line_MHz": 0.179}, "H2": {"Vzz_1e21_V_per_m2": 2.78, "asymmetry": 0.03, "isotope": "2H", "quadrupole_coupling_size_MHz": 0.192, "highest_NQR_line_MHz": 0.145}, "H3": {"Vzz_1e21_V_per_m2": 2.8, "asymmetry": 0.05, "isotope": "2H", "quadrupole_coupling_size_MHz": 0.194, "highest_NQR_line_MHz": 0.148}, "H4": {"Vzz_1e21_V_per_m2": 2.75, "asymmetry": 0.02, "isotope": "2H", "quadrupole_coupling_size_MHz": 0.19, "highest_NQR_line_MHz": 0.144}}}, "ground_state": {"method": "r²SCAN+rVV10", "program": "dft", "energy_above_hull_meV_per_atom": 150, "magnetic_order": "none"}, "notes_on_the_results": {"notes": ["By Löwdin's projections, N1's p orbital along the axis of Vzz holds 1.47 electrons, and the two across it 1.18 each on average; N2's p orbital along the axis of Vzz holds 1.59 electrons, and the two across it 1.33 each on average. These counts move charge from anions to cations, so they compare only between sites with like neighbours, and to about 0.03 electron. In our tests such counts followed large changes of a gradient, but not always those of about 10%.", "Where the asymmetry is near 1, Vzz's sign and axis say little.", "The remaining notes are on the crystal's structure and ground state.", "Its volume ends 6% smaller than in the measured structure from which it began. The calculation leaves out thermal and zero-point expansion."]}, "run_times": {"this_property": ["r²SCAN+rVV10 single point with electric field gradients (70 atoms, 75 k-points): 29 s on 16 vCPUs (Intel Xeon).", "r²SCAN+rVV10 single point (70 atoms, 75 k-points): 17 s on 16 vCPUs (AMD EPYC).", "Together these used 12 vCPU-minutes."]}}